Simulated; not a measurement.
{"formula": "Hf(SeO3)2", "space_group": "R3", "property": "lattice thermal conductivity", "of": {"temperature_K": 300}, "method": {"name": "the phonons' Boltzmann equation with three-phonon, four-phonon and isotope scattering, and wave-like tunnelling between branches, on forces from r²SCAN+rVV10", "program": "The DFT code, phono3py 4.13 and FourPhonon 1.3, with our own scripts for the force constants", "known_error": "In our test of r²SCAN+rVV10 near 300 K on 14 crystals of layers or chains, and none of molecules, it was typically a factor of 1.4 from the measured value, and mostly too high."}, "notes": ["The crystal is taken as perfectly ordered, and any mixing of its elements on one kind of site, as in a solid solution, would usually lower the conductivity, and greatly if their masses differ widely.", "The conductivity is a mean over directions, for the perfect lattice as it is at 0 K, whether or not that survives to this temperature.", "The force constants were fitted to the forces in 158 randomly displaced supercells, with Born charges found by perturbation theory with r²SCAN.", "The strongest bonds set the cubic forces' share, which says little of a loosely held atom.", "The carriers' medians are weighted by the heat that each mode carries, and that of the free path needn't be the product of the other two. These medians follow whichever modes still carry the heat, so more scattering can raise them.", "Branches are counted from the lowest at each wavevector.", "The phonons' mesh has 1,089 wavevectors, and a listed mode's share of the heat is that of all its equivalent wavevectors together. The modes nearest Γ also stand for the longer waves that the mesh misses, so their shares, and those of the lowest frequencies, depend on the mesh. The four-phonon rates are sampled at random, so the lifetime and share of a mode that is scattered mostly that way can be far off.", "Tunnelling between branches is in the conductivity, and is left out of the shares of the heat and of the medians.", "An element's sites are numbered in the order in which the structure lists them.", "Wavevectors q are in the reciprocal axes of the conventional cell.", "The values leave out spin–orbit coupling.", "The remaining notes are on the crystal's structure and ground state.", "The gap in r²SCAN+rVV10 is typically 20 to 30% too narrow, by our tests."], "caution": "Some of these results are doubtful; see the notes after them.", "structure": {"cell": {"a": 5.049, "c": 18.579}, "sites": [["Hf", "3a", 0, 0, 0], ["Se", "3a", 0, 0, 0.2266], ["Se", "3a", 0, 0, 0.4408], ["O", "9b", 0.048, 0.6998, 0.9327], ["O", "9b", 0.0491, 0.3477, 0.0679]], "relaxed_in": "r²SCAN+rVV10", "starting_structure": "a calculated one from the Alexandria database"}, "values": {"conductivity_W_per_m_K": 1.9, "conductivity_by_axis_W_per_m_K": {"a": 2.5, "b": 2.5, "c": null}, "isotopically_pure_conductivity_W_per_m_K": 1.9, "conductivity_in_100_nm_grains_W_per_m_K": 1.5, "frequency_below_which_heat_is_carried_in_100_nm_grains_cm-1": {"50%": 53, "90%": 308}, "percent_of_heat_by_the_lowest_three_branches_in_100_nm_grains": 82, "lattice_thermal_diffusivity_mm2_per_s": 0.94, "isochoric_heat_capacity_MJ_per_m3_K": 2.06, "heat_carriers": {"median_free_path_nm": 16, "median_speed_km_per_s": 2.3, "median_lifetime_ps": 7.7, "percent_of_heat_capacity_that_carries_half_the_heat": 0.89}, "frequency_below_which_heat_is_carried_cm-1": {"50%": 47, "90%": 198}, "percent_of_heat_by_frequency_cm-1": {"0 to 50": 57, "50 to 100": 29, "100 to 150": 2, "150 to 200": 2, "200 to 250": 1, "250 to 300": 1, "300 to 350": 1, "350 to 400": 2, "over 400": 5}, "percent_of_heat_by_branch": {"1": 8, "2": 31, "3": 47, "4": 0, "5": 1, "6": 0, "7 to 27": 12}, "modes_that_carry_the_most_heat": [{"branch": 3, "at": "q = (1/11, 0, 0)", "equivalent_wavevectors": 6, "frequency_cm-1": 28, "speed_km_per_s": 4.0, "lifetime_ps": 29, "percent_of_heat": 8.5}, {"branch": 2, "at": "q = (1/11, 0, 0)", "equivalent_wavevectors": 6, "frequency_cm-1": 17, "speed_km_per_s": 2.3, "lifetime_ps": 57, "percent_of_heat": 5.7}, {"branch": 3, "at": "q = (1/11, 0, 1/3)", "equivalent_wavevectors": 6, "frequency_cm-1": 31, "speed_km_per_s": 3.6, "lifetime_ps": 17, "percent_of_heat": 3.2}, {"branch": 3, "at": "q = (0, 0, 1/3)", "equivalent_wavevectors": 2, "frequency_cm-1": 15, "speed_km_per_s": 2.4, "lifetime_ps": 94, "percent_of_heat": 3.1}, {"branch": 3, "at": "q = (0, 1/11, 1/3)", "equivalent_wavevectors": 6, "frequency_cm-1": 29, "speed_km_per_s": 3.5, "lifetime_ps": 16, "percent_of_heat": 2.9}, {"branch": 2, "at": "q = (1/11, 0, 1/3)", "equivalent_wavevectors": 6, "frequency_cm-1": 18, "speed_km_per_s": 2.0, "lifetime_ps": 41, "percent_of_heat": 2.6}, {"branch": 3, "at": "q = (1/11, 1/11, 0)", "equivalent_wavevectors": 6, "frequency_cm-1": 47, "speed_km_per_s": 3.6, "lifetime_ps": 14, "percent_of_heat": 2.5}, {"branch": 3, "at": "q = (2/11, −1/11, 1/3)", "equivalent_wavevectors": 6, "frequency_cm-1": 48, "speed_km_per_s": 3.4, "lifetime_ps": 14, "percent_of_heat": 1.9}], "heat_capacity_weighted_anharmonic_linewidth_percent_of_frequency": 6.0, "that_linewidth_without_four_phonon_scattering_percent": 3.4, "cubic_forces_at_classical_thermal_displacements_percent_of_harmonic": 15, "four_phonon_percent_of_heat_carrying_phonons_scattering": 23, "tunnelling_percent_of_conductivity": 12}, "ground_state": {"method": "r²SCAN+rVV10", "program": "dft", "energy_above_hull_meV_per_atom": 45, "magnetic_order": "none"}, "notes_on_the_results": {"notes": ["The lowest value by direction isn't settled, since much of it is tunnelling between modes, which this method overestimates across weakly bound layers or chains. So only the highest counts as a value.", "The conductivity would be 34% higher without four-phonon scattering, and unchanged in the relaxation-time approximation.", "Our own correction for the longest sound waves, which phono3py's mesh samples poorly, gives 12% of the conductivity.", "The grains' walls are taken to scatter every phonon. The conductivity in grains includes 0.24 W/(m K) of tunnelling, which was calculated again with the walls' scattering added to the modes' widths.", "Tunnelling isn't calculated again for the mean values without four-phonon scattering and with one isotope of each element, but is held at 0.24 W/(m K).", "By the fitted force constants, the lowest optical mode at Γ is 93 cm⁻¹, with 81% of its kinetic energy on O (49% on O1 and 31% on O2) and 17% on Se (10% on Se1); and the lowest mode of the waves that double the cell, at q = (1/2, 0, 1/2), is 25 cm⁻¹, with 39% of its kinetic energy on Se (20% on Se1 and 19% on Se2), 38% on Hf and 23% on O (11% on O1 and 11% on O2). Under 40 cm⁻¹ the fit can be off by tens of cm⁻¹, and can hide a weak instability. A mode can be low because its atoms are heavy, so these shares needn't show which atom is held most loosely.", "At 300 K its phonons are strongly damped. Heat then also shifts their frequencies, which is left out, and can change the value by a third or more.", "The widths and the four-phonon share may be too high, and the conductivity too low, since the crystal has stiff bonds, with phonons up to 931 cm⁻¹, and where such bonds swing, as in a molecular ion, this method can overstate four-phonon scattering.", "The fitted force constants give no imaginary phonon.", "Its harmonic spectrum, by frozen waves, leaves it unsettled whether any mode is imaginary.", "The remaining notes are on the crystal's structure and ground state.", "The crystal lies 45 meV per atom above another structure of this formula, one built by analogy with a form of TiSe₂O₆, in space group P2_1/c."]}, "run_times": {"this_property": ["Drawing of randomly displaced supercells: 2 s on 4 vCPUs (AMD EPYC).", "r²SCAN+rVV10 single point, 114 runs: from 12 s (27 atoms, 6 k-points) to 32 s (36 atoms, 2×2×2 k-mesh) on 4 vCPUs (Intel Xeon), summing to 40 min.", "r²SCAN+rVV10 single point, 48 runs (45 atoms): from 6 s to 19 s (both of those: 2×2×2 k-mesh) on 16 vCPUs, summing to 8.8 min.", "r²SCAN DFPT permittivity and Born charges with their ground state (9 atoms, 81 k-points, further k-points of its own for the field's response): 11 s on 16 vCPUs (Intel Xeon).", "phono3py and FourPhonon, phonon Boltzmann transport with three-phonon scattering and randomly sampled four-phonon processes, after a fit of force constants to given forces (9 atoms, 1,089 three-phonon q-points): 4.8 min on 16 vCPUs (Intel Xeon).", "Together these used 6.3 vCPU-hours."]}}